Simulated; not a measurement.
{"formula": "C8H23Cl2N3V", "space_group": "Cc", "property": "electric field gradients and quadrupole couplings", "method": {"name": "r²SCAN+rVV10", "program": "dft", "known_error": "In our tests on 74 crystals, none a known magnet or with a U, 83 quadrupole couplings lay typically 10% from the measured ones, but small ones can be far off, and in four salts with nearly degenerate d orbitals Fe's Mössbauer splittings were mostly 1.6 to 3 times too large."}, "notes": ["The gradients are for atoms at rest. Vzz is the tensor's principal value of largest size. A coupling is the size of eQVzz/h, for the isotope's tabulated quadrupole moment Q (Stone, IAEA, INDC(NDS)-0833, 2021). A site's number counts its element's sites in the structure's order.", "The gradients are those of the magnetic state, whose order, uneven filling of the orbitals or slight distortion can give a site a gradient or an asymmetry that the structure's symmetry forbids. Where it makes a site's atoms differ, the largest is given. An NQR line leaves out the hyperfine field of that order, which would split it.", "Our tests had no ²H, and no ¹⁴N in a molecule. Where water or a CH₃, NH₃ or NH₄ group turns, a measured coupling is an average, and can be far smaller.", "The remaining notes are on the crystal's structure and ground state.", "Without a U, the gap in r²SCAN+rVV10 of a compound with moments on an open d shell can be several times too narrow.", "r²SCAN+rVV10 can choose the wrong magnetic order, or give one to a crystal that really has none."], "caution": "Some of these results are doubtful; see the notes after them.", "values": {"sites": {"N1": {"Vzz_1e21_V_per_m2": -6.77, "asymmetry": 0.34, "isotope": "14N", "quadrupole_coupling_size_MHz": 3.34, "highest_NQR_line_MHz": 2.79}, "N2": {"Vzz_1e21_V_per_m2": 1.51, "asymmetry": 0.56, "isotope": "14N", "quadrupole_coupling_size_MHz": 0.748, "highest_NQR_line_MHz": 0.667}, "N3": {"Vzz_1e21_V_per_m2": -6.73, "asymmetry": 0.39, "isotope": "14N", "quadrupole_coupling_size_MHz": 3.33, "highest_NQR_line_MHz": 2.82}, "H1": {"Vzz_1e21_V_per_m2": 2.85, "asymmetry": 0.03, "isotope": "2H", "quadrupole_coupling_size_MHz": 0.197, "highest_NQR_line_MHz": 0.149}, "H2": {"Vzz_1e21_V_per_m2": 2.73, "asymmetry": 0.03, "isotope": "2H", "quadrupole_coupling_size_MHz": 0.189, "highest_NQR_line_MHz": 0.143}, "H3": {"Vzz_1e21_V_per_m2": 3.22, "asymmetry": 0.09, "isotope": "2H", "quadrupole_coupling_size_MHz": 0.223, "highest_NQR_line_MHz": 0.172}, "H4": {"Vzz_1e21_V_per_m2": 2.83, "asymmetry": 0.03, "isotope": "2H", "quadrupole_coupling_size_MHz": 0.196, "highest_NQR_line_MHz": 0.148}, "H5": {"Vzz_1e21_V_per_m2": 2.75, "asymmetry": 0.06, "isotope": "2H", "quadrupole_coupling_size_MHz": 0.19, "highest_NQR_line_MHz": 0.145}, "H6": {"Vzz_1e21_V_per_m2": 2.78, "asymmetry": 0.03, "isotope": "2H", "quadrupole_coupling_size_MHz": 0.192, "highest_NQR_line_MHz": 0.145}, "H7": {"Vzz_1e21_V_per_m2": 2.77, "asymmetry": 0.03, "isotope": "2H", "quadrupole_coupling_size_MHz": 0.192, "highest_NQR_line_MHz": 0.145}, "H8": {"Vzz_1e21_V_per_m2": 2.78, "asymmetry": 0.03, "isotope": "2H", "quadrupole_coupling_size_MHz": 0.192, "highest_NQR_line_MHz": 0.146}, "H9": {"Vzz_1e21_V_per_m2": 2.83, "asymmetry": 0.03, "isotope": "2H", "quadrupole_coupling_size_MHz": 0.195, "highest_NQR_line_MHz": 0.148}, "H10": {"Vzz_1e21_V_per_m2": 2.76, "asymmetry": 0.05, "isotope": "2H", "quadrupole_coupling_size_MHz": 0.19, "highest_NQR_line_MHz": 0.145}, "H11": {"Vzz_1e21_V_per_m2": 3.16, "asymmetry": 0.1, "isotope": "2H", "quadrupole_coupling_size_MHz": 0.219, "highest_NQR_line_MHz": 0.169}, "H12": {"Vzz_1e21_V_per_m2": 2.82, "asymmetry": 0.03, "isotope": "2H", "quadrupole_coupling_size_MHz": 0.195, "highest_NQR_line_MHz": 0.148}, "H13": {"Vzz_1e21_V_per_m2": 2.75, "asymmetry": 0.06, "isotope": "2H", "quadrupole_coupling_size_MHz": 0.19, "highest_NQR_line_MHz": 0.146}, "H14": {"Vzz_1e21_V_per_m2": 2.73, "asymmetry": 0.07, "isotope": "2H", "quadrupole_coupling_size_MHz": 0.189, "highest_NQR_line_MHz": 0.145}, "H15": {"Vzz_1e21_V_per_m2": 2.81, "asymmetry": 0.07, "isotope": "2H", "quadrupole_coupling_size_MHz": 0.194, "highest_NQR_line_MHz": 0.149}, "H16": {"Vzz_1e21_V_per_m2": 2.77, "asymmetry": 0.06, "isotope": "2H", "quadrupole_coupling_size_MHz": 0.191, "highest_NQR_line_MHz": 0.146}, "H17": {"Vzz_1e21_V_per_m2": 2.71, "asymmetry": 0.08, "isotope": "2H", "quadrupole_coupling_size_MHz": 0.187, "highest_NQR_line_MHz": 0.144}, "H18": {"Vzz_1e21_V_per_m2": 2.78, "asymmetry": 0.07, "isotope": "2H", "quadrupole_coupling_size_MHz": 0.192, "highest_NQR_line_MHz": 0.148}, "H19": {"Vzz_1e21_V_per_m2": 2.71, "asymmetry": 0.07, "isotope": "2H", "quadrupole_coupling_size_MHz": 0.187, "highest_NQR_line_MHz": 0.144}, "H20": {"Vzz_1e21_V_per_m2": 2.84, "asymmetry": 0.07, "isotope": "2H", "quadrupole_coupling_size_MHz": 0.197, "highest_NQR_line_MHz": 0.151}, "H21": {"Vzz_1e21_V_per_m2": 2.73, "asymmetry": 0.08, "isotope": "2H", "quadrupole_coupling_size_MHz": 0.189, "highest_NQR_line_MHz": 0.145}, "H22": {"Vzz_1e21_V_per_m2": 2.8, "asymmetry": 0.02, "isotope": "2H", "quadrupole_coupling_size_MHz": 0.194, "highest_NQR_line_MHz": 0.146}, "H23": {"Vzz_1e21_V_per_m2": 2.74, "asymmetry": 0.07, "isotope": "2H", "quadrupole_coupling_size_MHz": 0.189, "highest_NQR_line_MHz": 0.145}, "V": {"Vzz_1e21_V_per_m2": 5.52, "asymmetry": 0.84, "isotope": "51V", "quadrupole_coupling_size_MHz": 6.94, "highest_NQR_line_MHz": 1.37}, "C1": {"Vzz_1e21_V_per_m2": 0.72, "asymmetry": 0.39}, "C2": {"Vzz_1e21_V_per_m2": 0.66, "asymmetry": 0.38}, "C3": {"Vzz_1e21_V_per_m2": 2.15, "asymmetry": 0.02}, "C4": {"Vzz_1e21_V_per_m2": 0.59, "asymmetry": 0.27}, "C5": {"Vzz_1e21_V_per_m2": 2.92, "asymmetry": 0.15}, "C6": {"Vzz_1e21_V_per_m2": 2.84, "asymmetry": 0.14}, "C7": {"Vzz_1e21_V_per_m2": 2.96, "asymmetry": 0.14}, "C8": {"Vzz_1e21_V_per_m2": 2.88, "asymmetry": 0.11}, "Cl1": {"Vzz_1e21_V_per_m2": 7.81, "asymmetry": 0.53, "Vzz_axis": "towards a neighbouring V", "isotope": "35Cl", "quadrupole_coupling_size_MHz": 15.4, "highest_NQR_line_MHz": 8.06}, "Cl2": {"Vzz_1e21_V_per_m2": 7.83, "asymmetry": 0.5, "Vzz_axis": "towards a neighbouring V", "isotope": "35Cl", "quadrupole_coupling_size_MHz": 15.5, "highest_NQR_line_MHz": 8.05}}}, "structure": {"cell": {"a": 16.489, "b": 9.146, "c": 11.818, "beta": 127.44}, "sites": [["N", "4a", 0, 0.0994, 0], ["N", "4a", 0.1127, 0.1493, 0.489], ["N", "4a", 0.2415, 0.0653, 0.9745], ["H", "4a", -0.004, 0.4639, 0.4601], ["H", "4a", 0.0128, 0.3043, 0.5582], ["H", "4a", 0.0272, 0.0699, 0.1008], ["H", "4a", 0.0196, 0.2995, 0.2488], ["H", "4a", 0.0649, 0.3087, 0.0701], ["H", "4a", 0.075, 0.472, 0.327], ["H", "4a", 0.1528, 0.3238, 0.3471], ["H", "4a", 0.1865, 0.4966, 0.6006], ["H", "4a", 0.2065, 0.341, 0.7044], ["H", "4a", 0.1928, 0.2798, 0.8973], ["H", "4a", 0.2131, 0.026, 0.8758], ["H", "4a", 0.2631, 0.3501, 0.6165], ["H", "4a", 0.2971, 0.2662, 0.0824], ["H", "4a", 0.3179, 0.2373, 0.9537], ["H", "4a", 0.3202, 0.132, 0.5646], ["H", "4a", 0.3657, 0.0166, 0.1854], ["H", "4a", 0.3452, 0.4255, 0.4185], ["H", "4a", 0.37, 0.4438, 0.2923], ["H", "4a", 0.3938, 0.0092, 0.0619], ["H", "4a", 0.4062, 0.4142, 0.9173], ["H", "4a", 0.4342, 0.2012, 0.5006], ["H", "4a", 0.4369, 0.2012, 0.8691], ["H", "4a", 0.4662, 0.2084, 0.3827], ["V", "4a", 0.1188, 0.0288, 0.9877], ["C", "4a", 0.0055, 0.3455, 0.4656], ["C", "4a", 0.0863, 0.3536, 0.3414], ["C", "4a", 0.1002, 0.3053, 0.4764], ["C", "4a", 0.1951, 0.3777, 0.6079], ["C", "4a", 0.2635, 0.2221, 0.9768], ["C", "4a", 0.3365, 0.0151, 0.578], ["C", "4a", 0.3989, 0.4683, 0.401], ["C", "4a", 0.491, 0.2402, 0.4883], ["Cl", "4a", 0.0146, 0.1041, 0.7487], ["Cl", "4a", 0.2288, 0.1188, 0.2227]], "relaxed_in": "r²SCAN+rVV10", "starting_structure": "a measured one from the Crystallography Open Database"}, "ground_state": {"method": "r²SCAN+rVV10", "program": "dft", "energy_above_hull_meV_per_atom": 114, "magnetic_order": "ferromagnetic", "kind_of_order_is_decided_in_this_method": false}, "notes_on_the_results": {"notes": ["By Löwdin's projections, Cl1's p orbital along the axis of Vzz holds 1.76 electrons, and the two across it 1.92 each on average; Cl2's p orbital along the axis of Vzz holds 1.77 electrons, and the two across it 1.92 each on average. These counts move charge from anions to cations, so they compare only between sites with like neighbours, and to about 0.03 electron. In our tests an imbalance of under 0.2 electron followed the gradient poorly.", "Where the asymmetry is near 1, Vzz's sign and axis say little.", "The remaining notes are on the crystal's structure and ground state.", "Its volume ends 7% smaller than in the measured structure from which it began. The calculation leaves out thermal and zero-point expansion.", "The magnetic order is undecided, since the lowest states are too close to rank with confidence."]}, "run_times": {"this_property": ["r²SCAN+rVV10 single point with electric field gradients (74 atoms, 4×4×4 k-mesh, spin-polarised): 1.9 min on 16 vCPUs (AMD EPYC).", "r²SCAN+rVV10 single point (74 atoms, 4×4×4 k-mesh, spin-polarised): 3.0 min on 16 vCPUs (AMD EPYC).", "Together these used 77 vCPU-minutes."]}}